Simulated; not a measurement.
{"formula": "Mg3Ru2PdSn3", "space_group": "P-62m", "property": "relaxed structure and formation energy", "method": {"name": "r²SCAN", "program": "dft", "known_error": "On alloys and other crystals with few anions or none in our tests, it missed measured formation enthalpies by 0.05 eV per atom and volumes by 1.5% on average. Its competing phases and elements may have used any of our builds. Put on one zero, their energies agreed within 0.13 meV per atom in nine of ten, but about one magnetic run in fifty ended in another state."}, "notes": ["A learned potential took the relaxation's first steps, and DFT finished it. No distortion of lower symmetry was looked for, except any that an order of spins or orbitals brings, so the crystal may be unstable against one.", "The values with spin–orbit coupling rest on a further run, with no atom moved. All the others leave it out.", "The hull is built from a list of measured and predicted phases of these elements, in the same method. Most of those were relaxed by a learned potential and then loosely by DFT, which in a few left the potential's cell as it was.", "In our tests the cohesive energies of 22 transition metals missed by 0.4 eV per atom on average, and a compound carries its elements' errors in proportion.", "The states at the Fermi level are averaged over about 0.1 eV.", "Our list of phases has no other structure of this formula, so none was compared.", "r²SCAN puts grey tin, the reference for Sn, about 0.1 eV per atom too far below white tin, the metal (against the real difference in Mehl et al., arXiv:2010.07168). So a metal's formation energy can be about 0.1 eV too high for each Sn atom, as our fit to measured intermetallics also finds, with a wide scatter. That changes its energy above the hull only where elemental Sn is a competing phase."], "values": {"formation_energy_eV_per_atom": -0.247, "energy_above_hull_meV_per_atom": 80, "cohesive_energy_eV_per_atom": 3.76, "band_gap_eV": 0.0, "states_at_fermi_level_per_eV_per_atom": 0.42, "unenhanced_sommerfeld_coefficient_mJ_per_K2_per_mol_of_atoms": 1.0, "density_g_per_cm3": 7.69, "volume_Å3_per_atom": 17.7, "magnetic_order": "none", "formation_energy_with_spin_orbit_eV_per_atom": -0.244, "band_gap_with_spin_orbit_eV": 0.0, "states_at_fermi_level_with_spin_orbit_per_eV_per_atom": 0.43, "dimensions_of_bonding": 3, "is_polar": false, "nearest_neighbours_Å": {"Mg–Pd": 2.63, "Mg–Ru": 2.74, "Ru–Sn": 2.85}, "neighbours": {"Mg": "2 Pd at 2.63 Å, 2 Ru at 2.74 Å, 6 Sn at 3.04 Å and 2 Mg at 3.28 Å", "Ru": "3 Mg at 2.74 Å, 6 Sn at 2.85 Å and 2 Ru at 3.28 Å", "Pd": "6 Mg at 2.63 Å and 3 Sn at 2.87 Å", "Sn": "4 Ru at 2.85 Å, 1 Pd at 2.87 Å, 6 Mg at 3.04 Å and 2 Sn at 3.28 Å"}, "shortest_distances_of_other_pairs_Å": {"Pd–Pd": 3.28}, "lowest_mixture_of_other_formulas": [{"formula": "MgRuSn", "space_group": "P4/nmm", "share_of_atoms": 0.636, "formation_energy_eV_per_atom": -0.215, "structure_is_from": "OQMD"}, {"formula": "Mg2Pd3Sn2", "space_group": "R3m", "share_of_atoms": 0.259, "formation_energy_eV_per_atom": -0.64, "structure_is_from": "OQMD"}, {"formula": "Mg2Sn", "space_group": "Fm-3m", "share_of_atoms": 0.071, "formation_energy_eV_per_atom": -0.26, "structure_is_from": "the Materials Project"}, {"formula": "Ru3Sn7", "space_group": "Im-3m", "share_of_atoms": 0.034, "formation_energy_eV_per_atom": -0.166, "structure_is_from": "the Materials Project"}], "energy_above_that_mixture_meV_per_atom": 80}, "structure": {"cell": {"a": 7.485, "c": 3.283}, "sites": [["Mg", "3f", 0.2749, 0, 0], ["Ru", "2c", "1/3", "2/3", 0], ["Pd", "1b", 0, 0, 0.5], ["Sn", "3g", 0.6168, 0, 0.5]], "relaxed_in": "r²SCAN", "before_relaxation": {"source": "a calculated one from the Alexandria database", "space_group": "P-62m", "cell": {"a": 7.534, "c": 3.319}, "sites": [["Mg", "3f", 0.2748, 0, 0], ["Ru", "2c", "1/3", "2/3", 0], ["Pd", "1b", 0, 0, 0.5], ["Sn", "3g", 0.6162, 0, 0.5]]}}, "notes_on_the_results": {"notes": ["The formation energy is relative to hcp Mg, hcp Ru, fcc Pd (ferromagnetic in r²SCAN, unlike the real metal; the moments lower that metal by about 10 meV per Pd atom) and grey Sn.", "No lower state came from starting with parallel or opposed spins."]}, "run_times": {"relaxation_and_ground_state": ["The learned potential PET-MAD, first guess at the structure, which DFT may not use (9 atoms): 15 s on 4 vCPUs (AMD EPYC).", "r²SCAN single point, 11 runs: from 10 s (9 atoms, 275 k-points, light settings) to 41 s (18 atoms, 150 k-points, spin-polarised, light settings) on 4 vCPUs (AMD EPYC), summing to 3.6 min.", "r²SCAN single point (18 atoms, 198 k-points, spin-polarised, light settings): 36 s on 16 vCPUs (AMD EPYC).", "r²SCAN relaxation (9 atoms, 275 k-points, 5 steps): 18 s on 4 vCPUs (AMD EPYC).", "r²SCAN single point with band energies (9 atoms, 324 k-points, bands at 144 k-points): 9 s on 16 vCPUs (AMD EPYC).", "r²SCAN single point with density of states (9 atoms, 144 k-points, 1,152-point k-mesh for the density of states): 22 s on 4 vCPUs (AMD EPYC).", "r²SCAN+SOC single point with density of states (9 atoms, 144 k-points, 1,152-point k-mesh for the density of states): 31 s on 16 vCPUs (AMD EPYC).", "Together these used 39 vCPU-minutes."]}}